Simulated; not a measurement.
{"formula": "ErFeO3", "space_group": "Pnma", "property": "the electronic and static permittivities, Born charges and optical vibrations at Γ", "method": {"name": "the dielectric response, starting from the crystal as relaxed in PBE+U (U = 3.5 eV on Fe)", "program": "our DFT code", "run_in": "PBE+U", "as_run": ["Our DFT code calculated the response to a field and the vibrations at Γ by perturbation theory in PBE+U, for the relaxed crystal, in its magnetic order."], "by_quantity": ["birefringence: PBE+U, of the electrons alone, at long wavelengths; in size", "refractive index: PBE+U, of the electrons alone, at long wavelengths"], "in_general": "Perturbation theory gives the electronic permittivity and, except in most magnets, the Born charges. Where it can't take the ground state's functional, another stands in. Harmonic vibrations give the ions' part. Against measurements, r²SCAN's electronic permittivity was typically 5% off (HSE06's 2%), at worst 31% high or 66% low, and the top frequency 3%. Across 120 crystals, r²SCAN's static permittivity was typically 4% off below 20, and 21% above. Our DFT code gives the electrons' response and force constants. A repeat uses VASP. Our own scripts take slopes where runs give only forces or Berry phases, impose symmetry and sum rules, find the modes, and apply Gonze and Lee's formulas.", "caveats": ["Our PAW files hold the 4f electrons of Er in the core, as those of a trivalent ion, so its 4f moments and levels are left out unless a method treats that shell by name."]}, "notes": ["Our DFT code calculated the response to a field and the vibrations at Γ by perturbation theory in PBE+U, for the relaxed crystal, in its magnetic order."], "values": {"electronic_permittivity": 6.24, "static_permittivity": 29.0, "refractive_index": 2.498, "birefringence": 0.083, "lowest_optical_vibration_at_Γ_in_cm⁻¹": 67, "highest_vibration_at_Γ_without_the_longitudinal_shift_in_cm⁻¹": 603, "highest_vibration_at_Γ_with_the_longitudinal_shift_in_cm⁻¹": 609}, "structure": {"cell": {"a": 5.621, "b": 7.682, "c": 5.277}, "sites": [["Er", "4c", 0.0711, 0.25, 0.4782], ["Fe", "4a", 0, 0, 0], ["O", "4c", 0.4535, 0.25, 0.6217], ["O", "8d", 0.1942, 0.5624, 0.6916]], "relaxed_in": "PBE+U (U = 3.5 eV on Fe)", "starting_structure": "a measured one from the Crystallography Open Database"}, "notes_on_the_results": {"notes": ["Electronic permittivity ε∞, with the ions held: 6.47 along a, 6.05 along b and 6.19 along c, with a mean of 6.24. Well below the gap and above the vibrations, the mean gives a refractive index of 2.498, and the birefringence is 0.083.", "Born charges in e, as means over directions: Er +3.82 (principal values +3.53, +3.74 and +4.20), Fe +4.03, O1 −2.62 (principal values −3.19, −2.79 and −1.89), O2 −2.61 (principal values −3.42, −2.34 and −2.09).", "Static permittivity, with the ions free and the cell held: 26.5 along a, 32.6 along b and 28.0 along c, with a mean of 29.0. Of the 22.8 that the ions add to the mean, 4.56 comes from the vibration at 135 cm⁻¹ (kinetic energy 61% O, 24% Er and 15% Fe), 3.20 from that at 298 cm⁻¹ (50% O and 49% Fe) and 2.63 from that at 220 cm⁻¹ (52% O and 46% Fe). The lowest vibration that adds 0.1 or more is at 106 cm⁻¹ (80% Er and 17% Fe), and adds 0.16. The polar vibrations' mean frequency, weighted by what each adds and taken over inverse squares, is 200 cm⁻¹.", "Optical vibrations at Γ, without the longitudinal shift, run from 67 to 603 cm⁻¹, and number 57. The lowest one's kinetic energy is 76% Er and 16% O, and the highest one's 100% O. With the field that a long polar wave brings, the highest frequency in any direction is 609 cm⁻¹, and that vibration's kinetic energy is 83% O and 14% Fe."]}, "run_times": {"this_calculation": ["Our DFT code, PBE+U DFPT Γ-point phonons, permittivity and Born charges with their ground state (20 atoms, 72 k-points, 288-point k-mesh for the field's response in a reduced basis, spin-polarised): 24 min on 16 vCPUs (Intel Xeon)."]}}